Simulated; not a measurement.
{"formula": "Ba2YScS5", "space_group": "Cmc2_1", "property": "Seebeck coefficient against doping and temperature", "of": {"carriers": "holes"}, "method": {"name": "Boltzmann equation at a constant relaxation time, on HSE06's bands with spin–orbit coupling, as our own script fitted them to its levels and r²SCAN's", "program": "The DFT code and BoltzTraP2 26.3.1", "known_error": "In our only tests with gaps over 1 eV in r²SCAN, on three oxides and TiCoSb, whose gaps reach 2.2 eV, it fell short of all 14 measured coefficients, typically by a third. Our checks add no k-points between the lines that a note describes, so a value can occasionally be off by several times what they show, above all where many bands cross near an edge, as in a supercell."}, "notes": ["Each mass is that of one parabolic band with as many holes and the same conductivity or Seebeck coefficient.", "The values without an axis are for grains of all orientations side by side.", "While one sign of carrier conducts, the coefficient depends on how the relaxation time changes with energy, and not on its length. The second set of values has scattering in proportion to the density of states, which in doped crystals missed measurements by more, nearly always falling short, and sometimes had the wrong sign.", "The highest power factor is sought among the dopings of 10¹⁷ to 10²¹ per cm³ that give the coefficient the carriers' own sign, and leave the Fermi level within 0.5 eV of the gap.", "Doping only moves the Fermi level in the static crystal's bands, which is crude at 10²¹ per cm³. Phonon drag and polarons are left out, and whether the crystal can be so doped or so heated isn't calculated.", "The remaining notes are on the crystal's structure and ground state.", "The gap in r²SCAN+rVV10 is typically 20 to 30% too narrow, by our tests."], "structure": {"cell": {"a": 4.187, "b": 17.012, "c": 13.14}, "sites": [["Ba", "4a", 0, 0.1066, 0], ["Ba", "4a", 0, 0.1425, 0.3844], ["Y", "4a", 0, 0.2121, 0.673], ["Sc", "4a", 0, 0.4736, 0.2348], ["S", "4a", 0, 0.0517, 0.64], ["S", "4a", 0, 0.2832, 0.0375], ["S", "4a", 0, 0.3234, 0.3059], ["S", "4a", 0, 0.3726, 0.6905], ["S", "4a", 0, 0.4899, 0.9119]], "relaxed_in": "r²SCAN+rVV10", "starting_structure": "a calculated one from the Alexandria database"}, "values": {"net_doping_per_cm3": [1e+18, 1e+19, 1e+20, 1e+21], "seebeck_coefficient_microvolt_per_K": {"300 K": [473, 278, 111, 37], "600 K": [579, 382, 197, 72], "900 K": [651, 453, 262, 106]}, "seebeck_coefficient_with_scattering_by_density_of_states_microvolt_per_K": {"300 K": [415, 221, 54, -36], "600 K": [506, 309, 120, -20], "900 K": [570, 372, 178, 12]}, "seebeck_coefficient_by_axis_microvolt_per_K": {"a": {"300 K": [488, 294, 137, 75], "600 K": [631, 435, 254, 120], "900 K": [710, 513, 320, 151]}, "b": {"300 K": [468, 274, 102, 9], "600 K": [560, 363, 174, 29], "900 K": [620, 423, 229, 61]}, "c": {"300 K": [478, 284, 120, 31], "600 K": [586, 389, 203, 74], "900 K": [658, 460, 268, 114]}}, "conductivity_over_relaxation_time_1e18_per_ohm_m_s": {"300 K": [0.036, 0.35, 2.9, 11], "600 K": [0.023, 0.23, 2.0, 9.7], "900 K": [0.015, 0.15, 1.4, 8.3]}, "conductivity_over_relaxation_time_by_axis_1e18_per_ohm_m_s": {"a": {"300 K": [0.017, 0.16, 1.5, 12], "600 K": [0.014, 0.14, 1.3, 11], "900 K": [0.012, 0.12, 1.1, 9.8]}, "b": {"300 K": [0.073, 0.71, 5.7, 15], "600 K": [0.044, 0.43, 3.6, 13], "900 K": [0.025, 0.25, 2.2, 10]}, "c": {"300 K": [0.017, 0.17, 1.5, 5.7], "600 K": [0.012, 0.12, 1.0, 5.3], "900 K": [0.0079, 0.078, 0.73, 4.6]}}, "fermi_level_below_the_valence_band_top_eV": {"300 K": [-0.08, -0.02, 0.07, 0.23], "600 K": [-0.23, -0.11, 0.02, 0.2], "900 K": [-0.42, -0.24, -0.05, 0.17]}, "conductivity_mass_in_electron_masses": {"300 K": [0.79, 0.81, 0.97, 2.6], "600 K": [1.2, 1.2, 1.4, 2.9], "900 K": [1.9, 1.9, 2.1, 3.4]}, "seebeck_mass_in_electron_masses": {"300 K": [0.85, 0.86, 0.88, 1.2], "600 K": [0.97, 0.97, 1.0, 1.2], "900 K": [1.1, 1.1, 1.2, 1.3]}, "highest_power_factor_over_relaxation_time_1e10_W_per_m_K2_s": {"300 K": 3.8, "600 K": 8.0, "900 K": 11}, "doping_at_that_power_factor_per_cm3": {"300 K": 5e+19, "600 K": 2e+20, "900 K": 3e+20}, "seebeck_coefficient_at_that_power_factor_microvolt_per_K": {"300 K": 155, "600 K": 165, "900 K": 171}, "gap_of_these_bands_eV": 2.72}, "ground_state": {"method": "r²SCAN+rVV10", "program": "dft", "energy_above_hull_meV_per_atom": 56, "magnetic_order": "none"}, "notes_on_the_results": {"notes": ["The bands are r²SCAN's, corrected by a fit to HSE06's own levels at 36 k-points. Near the edges the fit misses a point that is left out of it by about 4 meV, on average.", "The bands have a gap of 2.72 eV, against a gap of 2.19 eV in r²SCAN with spin–orbit coupling.", "The sums count the calculated bands' states within 1.2 eV of the band edges, with BoltzTraP2's limit on the Fermi function's argument (fd._FD_XMAX) set to 60. For the second set, our script finds the mean squared velocity at each energy in bins of 0.005 meV, on up to eight randomly shifted k-meshes.", "BoltzTraP2 interpolated the bands from 522 k-points that symmetry leaves distinct, and misses further points near the edges by about 2 meV. The crystal's lattice planes lie up to 13.1 Å apart, so each k-point near a band edge was put on a line of 16 across the zone, at right angles to those planes. As a check, the sums were repeated with lines of half as many, and with a Fourier series that is smoother from one line to the next, each time with other random shifts. That changes the given tables of Seebeck coefficients and conductivities by 4% or less, with a coefficient's size taken as at least 86 μV/K and at most 500."]}, "run_times": {"this_property": ["r²SCAN single point, 2 runs (18 atoms): 22 s (24 k-points) and 39 s (96 k-points) on 4 vCPUs (AMD EPYC).", "r²SCAN single point with band energies (18 atoms, 24 k-points, bands at 48 k-points): 19 s on 16 vCPUs (AMD EPYC).", "r²SCAN single point with band energies (18 atoms, 24 k-points, bands at 8 k-points): 30 s on 4 vCPUs (AMD EPYC).", "r²SCAN+SOC single point with band energies, 6 runs (18 atoms, 24 k-points): from 16 s (bands at 6 k-points) to 2.2 min (bands at 62 k-points) on 16 vCPUs, summing to 6.5 min.", "Gaussian-process model of a hybrid's correction to the bands, 3 runs: 1 to 2 s each on 4 vCPUs (AMD EPYC), summing to 5 s.", "HSE06+SOC single point with band energies, 2 runs (18 atoms, 10 k-points, light settings): 3.0 min (bands at 12 k-points) and 5.0 min (bands at 18 k-points) on 32 vCPUs (Intel Xeon).", "r²SCAN+SOC single point with band energies, 5 runs (18 atoms, 24 k-points): from 2.4 min to 6.3 min (both of those: bands at 80 k-points) on 16 vCPUs (Intel Xeon), summing to 18 min.", "BoltzTraP2, band interpolation and Boltzmann transport, 3 runs (18 atoms, 40 bands): from 33 s (277 irreducible k-points) to 53 s (522 irreducible k-points) on 4 vCPUs (AMD EPYC), summing to 2.1 min.", "Together these used 11 vCPU-hours."]}}